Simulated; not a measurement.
{"formula": "C13H11ClN2O7", "space_group": "P-1", "property": "spin–orbit splittings at the band edges", "method": {"name": "r²SCAN with spin–orbit coupling", "program": "dft", "known_error": "In our tests on 11 semiconductors with no atom heavier than tellurium, r²SCAN's split-off energies were typically 5% under the measured ones (in Carrier and Wei, arXiv:cond-mat/0403409), while its gaps are usually too narrow, and its spin splittings have had only one test against measurement (Sakano et al., arXiv:1205.3005)."}, "notes": ["The bands, and so the gap, were made self-consistent with spin–orbit coupling, with no atom moved.", "The crystal has an inversion, which with time reversal keeps every level twofold, so no band's spins are split.", "Coordinates of k are in the reciprocal axes of the conventional cell.", "The remaining notes are on the crystal's structure and ground state.", "In a crystal of molecules, the gap in r²SCAN+rVV10 was typically 35 to 45% narrower than by G₀W₀ in our tests."], "values": {"r²SCAN_gap_without_the_coupling_eV": 2.68, "r²SCAN_gap_with_the_coupling_eV": 2.68, "valence_top_at": "zone-boundary point k = (0, 0.5, −0.5)", "conduction_bottom_at": "near k = (0, 0.1, −0.31)", "valence_spin_splitting_meV": 0, "valence_spin_splitting_coefficient_α_eV_Å": 0, "conduction_spin_splitting_meV": 0, "conduction_spin_splitting_coefficient_α_eV_Å": 0}, "structure": {"cell": {"a": 7.755, "b": 7.858, "c": 12.554, "alpha": 105.5, "beta": 105.53, "gamma": 98.63}, "sites": [["C", "2i", 0.1191, 0.331, 0.3982], ["C", "2i", 0.1349, 0.7164, 0.2089], ["C", "2i", 0.1493, 0.4045, 0.2244], ["C", "2i", 0.1633, 0.8443, 0.1548], ["C", "2i", 0.1607, 0.369, 0.5175], ["C", "2i", 0.178, 0.5499, 0.1702], ["C", "2i", 0.1994, 0.4547, 0.353], ["C", "2i", 0.2433, 0.5145, 0.0756], ["C", "2i", 0.2731, 0.6481, 0.0261], ["C", "2i", 0.2759, 0.9538, 0.0165], ["C", "2i", 0.2883, 0.5298, 0.5896], ["C", "2i", 0.3266, 0.6162, 0.428], ["C", "2i", 0.3741, 0.6534, 0.5479], ["H", "2i", 0.0214, 0.2065, 0.3393], ["H", "2i", 0.0751, 0.7475, 0.2782], ["H", "2i", 0.0998, 0.2754, 0.5544], ["H", "2i", 0.1316, 0.9761, 0.1795], ["H", "2i", 0.1717, 0.032, 0.0159], ["H", "2i", 0.2748, 0.3856, 0.0415], ["H", "2i", 0.2756, 0.8925, 0.928], ["H", "2i", 0.3255, 0.6296, 0.9532], ["H", "2i", 0.3929, 0.7101, 0.3935], ["H", "2i", 0.4102, 0.0418, 0.0721], ["H", "2i", 0.4721, 0.7765, 0.6086], ["O", "2i", 0.0849, 0.2471, 0.1605], ["O", "2i", 0.105, 0.0769, 0.6693], ["O", "2i", 0.2099, 0.5237, 0.7528], ["O", "2i", 0.2963, 0.2264, 0.8658], ["O", "2i", 0.336, 0.9467, 0.7586], ["O", "2i", 0.4195, 0.2121, 0.7108], ["O", "2i", 0.4913, 0.6522, 0.7774], ["N", "2i", 0.2344, 0.8097, 0.0666], ["N", "2i", 0.3334, 0.5714, 0.7156], ["Cl", "2i", 0.2892, 0.1161, 0.7511]], "relaxed_in": "r²SCAN+rVV10", "starting_structure": "a measured one from the Crystallography Open Database"}, "ground_state": {"method": "r²SCAN+rVV10", "program": "dft", "energy_above_hull_meV_per_atom": 565, "magnetic_order": "none"}, "notes_on_the_results": {"notes": ["Without the coupling, neither edge is a threefold level that lies clear of the other bands, so no split-off energy is given."]}, "run_times": {"this_property": ["r²SCAN single point, 2 runs (68 atoms): 8 s (18 k-points) and 44 s (72 k-points) on 16 vCPUs.", "r²SCAN single point with band energies, 2 runs (68 atoms, 18 k-points): 17 s (bands at 45 k-points) and 27 s (bands at 81 k-points) on 16 vCPUs (AMD EPYC).", "r²SCAN+SOC single point with band energies (68 atoms, 18 k-points, with a search for the band edges over many further k-points): 34 s on 16 vCPUs (AMD EPYC).", "Together these used 35 vCPU-minutes."]}}